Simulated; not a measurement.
{"material": "amorphous Hf₀.₉Al₀.₁O₁.₁₉N₀.₅₁ on monolayer MoS₂", "family": "amorphous insulators on monolayer channels", "design": {"channel": "MoS2", "host": "Hf", "guest": "Al", "share": 0.1, "nitrogen": 0.3}, "what": "one periodic stack of amorphous Hf₀.₉Al₀.₁O₁.₁₉N₀.₅₁ and monolayer MoS₂, with two interfaces", "formula": "Al4Hf37Mo12H8N22O51S24", "method": "A stack is periodic, with one perfect trigonal prismatic sheet of 12 formula units between the two faces of a film of the insulator. The film was melted and quenched alone by the learned potential PET-MAD, with every mass set to 25 u, and four hydrogens on each face, which extra anions balance (two H₂O in an oxide). Restraints kept it within 21 Å, the anions apart, and each hydrogen on an anion near its face. That potential, with D3's dispersion, laid the sheet on the film and set the stack's height. Then r²SCAN+rVV10 relaxed its atoms for up to about eight steps at Γ, and r²SCAN at one other k-point lined up the sheet and the film's middle by the potentials at their atoms. The insulator's edges are medians over 6 cells of the glass alone, which PET-MAD quenched and r²SCAN relaxed. They are from PBE0 with 1/ε∞ of exact exchange, in one snapshot of PET-MAD's zero-point and 300 K vibrations. The sheet is cut from the 2H crystal, as r²SCAN+rVV10 relaxes that. Its edges are the free sheet's in HSE06, each moved as spin–orbit coupling moves r²SCAN's. The code is our DFT code, but for the crystal, the spin–orbit shifts and the glass's ε∞, which are VASP's.", "check_against_measurements": {"summary": "This method failed its check, against 20 barriers for holes by photoemission on MoS₂ and WS₂ of one or more layers. A change of insulator was 1.31 eV off (root mean square), where 0.5 was allowed and predicting no change gives 1.28. The values were 1.0 eV off, and the worst, one each of TiO₂ and ZnO, 2.5 eV. Three changes of channel on silica were 0.95 eV off, against 0.57. Six conduction edges by internal photoemission were from 0.4 eV too low to 1.4 eV too high. These figures are from before hydrogen was tethered to the anions in the melt. The channel's gap, which the barrier for electrons subtracts, is unchecked, as are the density, the permittivity and the bonds.", "properties": {}}, "caveats": ["The barriers rest on the dipoles of the film's faces, which the potential and the assumed amount of hydrogen set, and the standard errors leave that out. The potential feels no long-range field, and nothing keeps a film unpolarised. So a stack's barriers are for the film's middle, between faces whose own can differ by 2 eV. An insulator that is grown on a sheet may meet it quite differently, and its screening of the sheet's gap isn't included.", "A stack has a gap if r²SCAN gives it over 0.3 eV at its one k-point. The others are averaged in, and the mean is unsound if they are the majority.", "By our own rule, a cell is partly crystallised if its cations' strongest Bragg peak is over half a perfect crystal's. Glassy ones have 0.15 to 0.4 of it, and some lie between.", "The hybrid's gaps of these glasses can miss those of real films by about 2 eV either way. Silica's is 9.9 eV against a measured 8.9 (Afanas'ev and Stesmans, 2000).", "The quick quench leaves defects in some films, such as molecules of water, or silicon with under four anions."], "against_photoemission": "This very pair wasn't compared. In the check's HfO₂ on multilayer MoS₂, the barrier for holes is 0.19 eV above the median of 2 series of measurements (whose values span 0.2 eV). Nitrogen moves the valence edge, and this design may miss by another amount.", "this_stack": {"electron_barrier_ev": 1.897, "hole_barrier_ev": 0.393, "r2scan_gap_at_one_k_point_ev": 1.834}, "mean_of_all_stacks": {"electron_barrier_ev": 1.854, "hole_barrier_ev": 0.437, "percent_with_a_gap": 100.0}, "partly_crystallised": false, "strongest_bragg_peak_of_the_cations": 0.279, "closest_pair_across_without_hydrogen": {"atoms": "S–O", "angstrom": 2.81}, "hydrogens_on_no_anion": 0, "oxygens_with_two_or_more_hydrogens": 0, "quench_ps": 14.4, "structure_from_learned_potential": {"lattice_angstrom": [[11.0, 0.0, 0.0], [-5.5, 9.526, 0.0], [0.0, 0.0, 24.138]], "sites_fractional": [["Mo", 0.1998, 0.6612, 0.0628], ["S", 0.8673, 0.3261, 0.9979], ["S", 0.8675, 0.3288, 0.1272], ["Mo", 0.3665, 0.9944, 0.0633], ["S", 0.0351, 0.6637, 0.9981], ["S", 0.0334, 0.6607, 0.1273], ["Mo", 0.1997, 0.1607, 0.0633], ["S", 0.8671, 0.83, 0.9994], ["S", 0.8638, 0.8261, 0.1281], ["Mo", 0.3663, 0.4954, 0.0626], ["S", 0.0323, 0.1601, 0.9992], ["S", 0.0348, 0.1629, 0.1279], ["Mo", 0.5338, 0.8296, 0.0631], ["S", 0.1993, 0.4945, 0.9984], ["S", 0.1995, 0.4945, 0.1273], ["Mo", 0.5341, 0.3266, 0.0616], ["S", 0.1997, 0.9942, 0.9991], ["S", 0.2, 0.9951, 0.128], ["Mo", 0.6996, 0.6615, 0.0626], ["S", 0.3656, 0.3274, 0.9981], ["S", 0.3705, 0.3296, 0.1261], ["Mo", 0.8661, 0.9951, 0.0643], ["S", 0.5331, 0.6625, 0.9983], ["S", 0.5325, 0.6626, 0.1266], ["Mo", 0.7008, 0.1609, 0.063], ["S", 0.3668, 0.8286, 0.9988], ["S", 0.3661, 0.8278, 0.1272], ["Mo", 0.8696, 0.4942, 0.0616], ["S", 0.5331, 0.1588, 0.9983], ["S", 0.5346, 0.1624, 0.1269], ["Mo", 0.0332, 0.8279, 0.0637], ["S", 0.701, 0.4948, 0.9981], ["S", 0.7036, 0.493, 0.1246], ["Mo", 0.0331, 0.3277, 0.063], ["S", 0.7013, 0.9949, 0.9991], ["S", 0.6999, 0.9963, 0.1285], ["O", 0.2217, 0.955, 0.5321], ["Al", 0.4454, 0.4911, 0.4763], ["O", 0.8101, 0.5951, 0.4789], ["O", 0.9601, 0.5562, 0.2628], ["O", 0.7454, 0.7934, 0.4672], ["O", 0.6759, 0.8563, 0.2681], ["Hf", 0.1837, 0.0831, 0.6662], ["Hf", 0.2929, 0.7498, 0.6686], ["O", 0.2639, 0.3266, 0.2376], ["N", 0.0834, 0.7988, 0.4294], ["Hf", 0.898, 0.974, 0.6034], ["O", 0.1654, 0.3959, 0.7507], ["Hf", 0.4541, 0.3957, 0.2673], ["O", 0.48, 0.1717, 0.5009], ["O", 0.65, 0.2923, 0.4048], ["N", 0.9207, 0.8235, 0.5508], ["Hf", 0.6849, 0.6694, 0.39], ["Hf", 0.2562, 0.5623, 0.5409], ["Hf", 0.9628, 0.5338, 0.7316], ["Hf", 0.0744, 0.7993, 0.5889], ["O", 0.7884, 0.6434, 0.8791], ["O", 0.1054, 0.1124, 0.5842], ["Hf", 0.7165, 0.1959, 0.6503], ["N", 0.5567, 0.47, 0.4227], ["O", 0.9445, 0.8485, 0.2571], ["O", 0.5412, 0.4049, 0.7968], ["O", 0.5481, 0.6093, 0.3152], ["Al", 0.5073, 0.3178, 0.3746], ["Hf", 0.4884, 0.7754, 0.3142], ["N", 0.1933, 0.8117, 0.3202], ["Hf", 0.0145, 0.8355, 0.3392], ["N", 0.9259, 0.3551, 0.6779], ["O", 0.0999, 0.2309, 0.377], ["Al", 0.3128, 0.0394, 0.466], ["N", 0.3879, 0.2025, 0.6263], ["N", 0.8345, 0.6171, 0.7497], ["O", 0.7337, 0.0891, 0.3672], ["O", 0.4521, 0.9212, 0.3628], ["N", 0.2585, 0.4076, 0.4656], ["N", 0.3807, 0.1136, 0.3897], ["Hf", 0.7391, 0.0855, 0.283], ["O", 0.646, 0.7397, 0.7866], ["O", 0.1863, 0.1033, 0.4577], ["N", 0.8137, 0.6525, 0.3319], ["Hf", 0.111, 0.2283, 0.2904], ["O", 0.3524, 0.3178, 0.3442], ["Hf", 0.8341, 0.7044, 0.6758], ["O", 0.7722, 0.8618, 0.6754], ["O", 0.8587, 0.0403, 0.7864], ["Al", 0.2226, 0.1636, 0.3832], ["O", 0.925, 0.3797, 0.787], ["Hf", 0.5642, 0.0805, 0.4176], ["O", 0.617, 0.8111, 0.3837], ["O", 0.8351, 0.1204, 0.5992], ["N", 0.2876, 0.1158, 0.7408], ["Hf", 0.9431, 0.2397, 0.7446], ["Hf", 0.3565, 0.0122, 0.3091], ["N", 0.5548, 0.4637, 0.5298], ["O", 0.8406, 0.3696, 0.4792], ["O", 0.4709, 0.6597, 0.5067], ["O", 0.925, 0.1139, 0.2593], ["O", 0.6045, 0.5383, 0.2194], ["Hf", 0.8381, 0.2029, 0.5229], ["O", 0.386, 0.9183, 0.4629], ["O", 0.4049, 0.1745, 0.2504], ["O", 0.2632, 0.9088, 0.637], ["Hf", 0.4715, 0.411, 0.6069], ["N", 0.9612, 0.6265, 0.6463], ["Hf", 0.4697, 0.2964, 0.7289], ["O", 0.6223, 0.2783, 0.6938], ["Hf", 0.9827, 0.5778, 0.4584], ["O", 0.7754, 0.2744, 0.2803], ["O", 0.358, 0.7692, 0.572], ["N", 0.191, 0.5551, 0.6301], ["N", 0.2969, 0.4094, 0.5827], ["O", 0.1587, 0.0538, 0.3207], ["N", 0.0118, 0.8953, 0.6545], ["O", 0.4766, 0.8113, 0.702], ["O", 0.6881, 0.8416, 0.572], ["N", 0.5118, 0.976, 0.2661], ["O", 0.1112, 0.4063, 0.3058], ["N", 0.3016, 0.6345, 0.3591], ["Hf", 0.822, 0.4493, 0.3203], ["N", 0.9168, 0.9105, 0.3907], ["Hf", 0.7915, 0.9847, 0.4222], ["Hf", 0.1408, 0.2403, 0.518], ["O", 0.079, 0.1932, 0.6836], ["Hf", 0.9925, 0.9032, 0.4683], ["O", 0.1657, 0.6731, 0.7332], ["N", 0.0003, 0.5126, 0.3773], ["O", 0.5623, 0.0337, 0.595], ["O", 0.333, 0.671, 0.2487], ["O", 0.1869, 0.6047, 0.461], ["N", 0.6668, 0.0363, 0.4798], ["Hf", 0.7098, 0.6797, 0.5391], ["O", 0.7381, 0.0943, 0.7158], ["Hf", 0.6544, 0.386, 0.4807], ["Hf", 0.6954, 0.5978, 0.8085], ["Hf", 0.2598, 0.775, 0.4026], ["O", 0.67, 0.5961, 0.6229], ["O", 0.7739, 0.3225, 0.58], ["Hf", 0.1441, 0.603, 0.2924], ["Hf", 0.7269, 0.7052, 0.2621], ["N", 0.9411, 0.0981, 0.4884], ["O", 0.6047, 0.3766, 0.3124], ["Hf", 0.6679, 0.8868, 0.7344], ["Hf", 0.1587, 0.4461, 0.394], ["Hf", 0.2157, 0.3991, 0.6648], ["O", 0.0471, 0.3646, 0.5429], ["Hf", 0.3997, 0.061, 0.5792], ["O", 0.0549, 0.6279, 0.5424], ["O", 0.4081, 0.4249, 0.6891], ["Hf", 0.9741, 0.4728, 0.6051], ["Hf", 0.5453, 0.8707, 0.5353], ["H", 0.973, 0.9377, 0.2395], ["H", 0.5006, 0.9636, 0.2239], ["H", 0.3523, 0.7059, 0.2111], ["H", 0.4803, 0.1796, 0.228], ["H", 0.2454, 0.0696, 0.7776], ["H", 0.1893, 0.4773, 0.773], ["H", 0.7898, 0.6102, 0.9156], ["H", 0.8932, 0.0077, 0.8161]]}, "structure_after_r2scan": {"lattice_angstrom": [[11.0, 0.0, 0.0], [-5.5, 9.526, 0.0], [0.0, 0.0, 24.138]], "sites_fractional": [["Mo", 0.2671, 0.676, 0.0624], ["S", 0.9345, 0.3432, 0.9983], ["S", 0.9346, 0.3433, 0.1282], ["Mo", 0.4334, 0.0105, 0.0629], ["S", 0.1004, 0.6762, 0.998], ["S", 0.1015, 0.6768, 0.1277], ["Mo", 0.2668, 0.1763, 0.0629], ["S", 0.9342, 0.8433, 0.9977], ["S", 0.9335, 0.843, 0.1269], ["Mo", 0.4344, 0.5107, 0.0629], ["S", 0.1008, 0.1767, 0.998], ["S", 0.0993, 0.175, 0.1275], ["Mo", 0.6012, 0.8448, 0.0616], ["S", 0.2672, 0.5091, 0.9981], ["S", 0.2672, 0.5096, 0.1274], ["Mo", 0.6007, 0.3435, 0.0632], ["S", 0.267, 0.0101, 0.9981], ["S", 0.2661, 0.0092, 0.1277], ["Mo", 0.7673, 0.6768, 0.0623], ["S", 0.4342, 0.3436, 0.9983], ["S", 0.4333, 0.343, 0.1272], ["Mo", 0.9337, 0.0099, 0.0624], ["S", 0.6005, 0.6767, 0.9975], ["S", 0.602, 0.6809, 0.1264], ["Mo", 0.7676, 0.1773, 0.063], ["S", 0.4331, 0.844, 0.9976], ["S", 0.4344, 0.8432, 0.1266], ["Mo", 0.935, 0.5098, 0.0631], ["S", 0.6006, 0.1771, 0.9984], ["S", 0.6005, 0.1768, 0.128], ["Mo", 0.1006, 0.843, 0.0627], ["S", 0.768, 0.5089, 0.9988], ["S", 0.7689, 0.5108, 0.1273], ["Mo", 0.1007, 0.3427, 0.0631], ["S", 0.7682, 0.012, 0.9975], ["S", 0.7669, 0.01, 0.1273], ["O", 0.1955, 0.9493, 0.5318], ["Al", 0.4241, 0.4855, 0.4771], ["O", 0.7907, 0.5831, 0.4854], ["O", 0.9449, 0.5564, 0.2611], ["O", 0.7289, 0.7823, 0.4646], ["O", 0.6587, 0.8542, 0.2673], ["Hf", 0.159, 0.0746, 0.6674], ["Hf", 0.2697, 0.7424, 0.6671], ["O", 0.2576, 0.3235, 0.2349], ["N", 0.0615, 0.7928, 0.4294], ["Hf", 0.8761, 0.9709, 0.6028], ["O", 0.1404, 0.3918, 0.7484], ["Hf", 0.446, 0.3907, 0.2661], ["O", 0.4584, 0.1634, 0.5022], ["O", 0.6291, 0.2862, 0.4078], ["N", 0.8992, 0.8206, 0.5506], ["Hf", 0.6592, 0.6586, 0.3889], ["Hf", 0.2327, 0.5567, 0.5407], ["Hf", 0.9368, 0.5253, 0.7305], ["Hf", 0.0476, 0.7908, 0.5889], ["O", 0.7582, 0.6389, 0.881], ["O", 0.0844, 0.1111, 0.586], ["Hf", 0.6905, 0.191, 0.6495], ["N", 0.5366, 0.4645, 0.4237], ["O", 0.9217, 0.8568, 0.2592], ["O", 0.5188, 0.4001, 0.7967], ["O", 0.5302, 0.6038, 0.313], ["Al", 0.4901, 0.3131, 0.376], ["Hf", 0.4709, 0.7758, 0.3147], ["N", 0.1748, 0.8083, 0.3211], ["Hf", 0.9957, 0.8337, 0.3402], ["N", 0.9024, 0.3473, 0.6762], ["O", 0.0893, 0.2313, 0.376], ["Al", 0.2925, 0.0346, 0.4668], ["N", 0.3644, 0.1944, 0.6265], ["N", 0.8114, 0.6111, 0.7497], ["O", 0.7152, 0.0835, 0.3678], ["O", 0.431, 0.9171, 0.3637], ["N", 0.2378, 0.406, 0.4664], ["N", 0.3614, 0.1085, 0.3907], ["Hf", 0.7293, 0.0837, 0.2845], ["O", 0.6257, 0.7321, 0.7826], ["O", 0.1701, 0.1026, 0.4576], ["N", 0.7956, 0.6491, 0.3327], ["Hf", 0.1059, 0.2311, 0.2895], ["O", 0.3376, 0.3127, 0.3422], ["Hf", 0.8073, 0.6999, 0.6769], ["O", 0.7488, 0.8599, 0.674], ["O", 0.8301, 0.0325, 0.7854], ["Al", 0.2066, 0.1595, 0.3831], ["O", 0.9022, 0.3747, 0.7859], ["Hf", 0.5452, 0.0748, 0.4188], ["O", 0.5971, 0.8057, 0.3836], ["O", 0.8114, 0.1168, 0.5997], ["N", 0.2677, 0.1099, 0.7414], ["Hf", 0.9178, 0.2326, 0.7436], ["Hf", 0.3367, 0.0093, 0.3101], ["N", 0.5325, 0.4565, 0.5301], ["O", 0.8254, 0.3622, 0.4783], ["O", 0.4528, 0.6558, 0.5071], ["O", 0.9164, 0.1088, 0.261], ["O", 0.6064, 0.5298, 0.2197], ["Hf", 0.818, 0.1955, 0.5229], ["O", 0.3646, 0.9118, 0.464], ["O", 0.4017, 0.174, 0.2489], ["O", 0.2371, 0.9003, 0.6365], ["Hf", 0.4494, 0.4044, 0.6073], ["N", 0.9277, 0.6165, 0.6446], ["Hf", 0.4468, 0.2928, 0.729], ["O", 0.6029, 0.2816, 0.6928], ["Hf", 0.9622, 0.5713, 0.4585], ["O", 0.7648, 0.2718, 0.2792], ["O", 0.3353, 0.7627, 0.573], ["N", 0.1658, 0.5464, 0.6292], ["N", 0.275, 0.4027, 0.5821], ["O", 0.1475, 0.0514, 0.3196], ["N", 0.9878, 0.8888, 0.6544], ["O", 0.4516, 0.8034, 0.7013], ["O", 0.6693, 0.8397, 0.5698], ["N", 0.4997, 0.9777, 0.2692], ["O", 0.1005, 0.4062, 0.3041], ["N", 0.2855, 0.6319, 0.3586], ["Hf", 0.8073, 0.4485, 0.3187], ["N", 0.9072, 0.9178, 0.3906], ["Hf", 0.7723, 0.9768, 0.4227], ["Hf", 0.122, 0.2364, 0.5183], ["O", 0.0489, 0.1807, 0.6856], ["Hf", 0.9757, 0.901, 0.4692], ["O", 0.139, 0.6652, 0.7307], ["N", 0.9807, 0.5086, 0.3753], ["O", 0.5378, 0.0269, 0.5959], ["O", 0.3166, 0.6764, 0.2476], ["O", 0.1644, 0.5973, 0.4597], ["N", 0.6458, 0.0293, 0.4802], ["Hf", 0.6874, 0.6735, 0.5385], ["O", 0.7105, 0.0898, 0.715], ["Hf", 0.6356, 0.3765, 0.4843], ["Hf", 0.6726, 0.5922, 0.808], ["Hf", 0.2404, 0.7703, 0.4031], ["O", 0.6442, 0.5932, 0.6231], ["O", 0.7466, 0.3168, 0.5779], ["Hf", 0.1278, 0.602, 0.2915], ["Hf", 0.7104, 0.7021, 0.2628], ["N", 0.9203, 0.0894, 0.4905], ["O", 0.5901, 0.3697, 0.3145], ["Hf", 0.6441, 0.8829, 0.7327], ["Hf", 0.1412, 0.4428, 0.3933], ["Hf", 0.1854, 0.3864, 0.6626], ["O", 0.0255, 0.3565, 0.5431], ["Hf", 0.3739, 0.0521, 0.5799], ["O", 0.039, 0.6225, 0.5423], ["O", 0.378, 0.414, 0.6888], ["Hf", 0.9482, 0.4666, 0.6041], ["Hf", 0.5221, 0.8647, 0.5359], ["H", 0.9317, 0.9497, 0.2525], ["H", 0.4914, 0.9664, 0.2268], ["H", 0.3416, 0.7223, 0.2118], ["H", 0.491, 0.1833, 0.238], ["H", 0.2263, 0.0628, 0.7782], ["H", 0.1649, 0.4762, 0.769], ["H", 0.7861, 0.5979, 0.9097], ["H", 0.8672, 0.9989, 0.8137]]}, "definitions": "The barrier for holes is the channel's valence edge less the insulator's, and that for electrons is the insulator's conduction edge less the channel's. By our own rule, the glass's valence edge passes over one filled level for every 20 anions, which in oxides usually puts it 0.2 to 0.7 eV under the highest, and with nitrogen can put it further. Its conduction edge passes over up to as many empty levels that are spread over fewer than ten atoms.", "run_times": ["r²SCAN and HSE06 on the channel in our DFT code, 2 runs (3 to 12 atoms): 8 to 30 s each on 16 vCPUs (AMD EPYC, Intel Xeon).", "melt, quench and vibrations of the glass with PET-MAD, 6 runs (105 atoms): 884 to 3,028 s each on 4 vCPUs (AMD EPYC, Intel Xeon).", "r²SCAN relaxation of the glass in our DFT code, 6 runs (105 atoms): 165 to 512 s each on 16 vCPUs (AMD EPYC, Intel Xeon).", "levels of the glass in our DFT code, once with HSE06 and twice with dielectric-dependent PBE0, 6 runs (105 atoms): 536 to 952 s each on 16 vCPUs (AMD EPYC, Intel Xeon).", "melt and quench of the film with PET-MAD, 16 runs (122 atoms): 1,009 to 1,799 s each on 4 vCPUs (AMD EPYC, Intel Xeon).", "relaxation of the sheet on the film with PET-MAD and D3, 16 runs (158 atoms): 444 to 797 s each on 4 vCPUs (AMD EPYC).", "r²SCAN+rVV10 relaxation of the stack in our DFT code, 16 runs (158 atoms): 113 to 190 s each on 16 vCPUs (AMD EPYC, Intel Xeon)."]}